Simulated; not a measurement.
{"material": "amorphous SiO₂/largely crystalline HfO₂ with an oxide layer of U", "family": "dipole layers between amorphous silica and largely crystalline hafnia", "design": {"dopant": "U", "codopant": null, "share": 50}, "added_cations_1e14_per_cm2": {"U": 7.26}, "method": "Learned potentials made this structure. NEP89 quenched the two films, and PET-MAD relaxed them, and then, with every mass set to 25 u, melted the middle of the stack at 5000 K, held it at 3200 K for 4.5 ps, cooled it to 1400 K in 9 ps and then to 100 K, and relaxed it. r²SCAN at 500 eV (PAW, Γ point, dipole correction) then relaxed it for up to 12 steps, towards 0.12 eV/Å. Atoms tagged 0 stayed where the potentials put them, and those tagged 2 moved as one body. The undoped stacks' and crystalline oxides' values were calculated beforehand in the DFT code, with the same PAW files. A threshold shift is the vacuum step of a blank, which is the same stack with a layer of HfO₂, less this stack's.", "check_against_measurements": "This method missed its check: for six elements, differences between mean shifts were 0.32 V off, where 0.25 was allowed and predicting no change gives 0.44. That supports a large change's direction, and not its size. The other quantities are unchecked. No measured shift was compared for U.", "limits": "There is no silicon channel, gate metal or fixed charge, and the layer was put at the interface by hand. The potentials have no explicit long-range electrostatics. PET-MAD's energies favour large dipoles more than r²SCAN's do, so it probably exaggerates differences between layers. The slab's free faces can set its gap. The melt's height is fixed by an assumed volume for each oxide, which the added thickness mostly repeats.", "note": "This is one small glass. Its step scatters from glass to glass by 0.6 to 1.2 V, depending on the layer, so only the mean of many is a prediction. A state's shares are as the DFT code divides it among the atoms, and another division would give other shares.", "zero_of_the_shifts": "The blank only adds HfO₂ to HfO₂, which should shift nothing, yet its vacuum step lies 0.26 ± 0.05 V from that of the stack with no layer, for an unknown cause. So the zero of these shifts is unsure by about that much, and those from the blank were mostly more negative than the measured ones.", "threshold_shift_of_all_cells_V": {"mean": -0.264, "standard_error": 0.067, "cells": 119, "mean_from_the_stack_with_no_layer": -0.005}, "r2SCAN": {"vacuum_step_hafnia_less_silica_eV": -0.803, "slab_gap_eV": 1.371, "highest_filled_state_shares": {"O": 0.95, "Si": 0.0, "Hf": 0.05, "U": 0.0}, "lowest_empty_state_shares": {"O": 0.11, "Si": 0.0, "Hf": 0.0, "U": 0.89}, "threshold_shift_V": -0.79, "largest_force_left_eV_per_angstrom": 0.098, "dopants": {"U": {"effective_coordination_number": 4.5, "oxygen_bond_angstrom": 2.026, "share_of_its_oxygens_on_Si": 0.06, "share_of_its_oxygens_on_Hf": 0.72}}, "Si_O_Si_bridges": 47, "oxygens_on_one_Si": 2, "O_O_bonds": 0}, "structure_from_the_learned_potentials": {"cell_angstrom": [10.5, 10.5, 31.0], "elements": "O O O Si O O Si O O Si Si Si O O Si Si O Si O Si O Si Si Si O O Si O Si O O O Si Si O O Si O O Si O O Si O O O O O O O O O O Si O Si Si O O Si O O O O O O O O Si O O O O O O O Hf Hf Hf Hf Hf Hf O Hf O Hf O O O O Hf O Hf O O O Hf O O Hf O O O O O O Hf Hf O O O O Hf Hf O O O O O O O O O O Hf O O O O O Hf Hf Hf Hf O Hf O Hf O O O O O Hf O O O O O U O O U O O O O O U O O O O U O U O U O O O O U U O O", "tags": "10010000100000111011110111110010001010000100001011110011000110000111010121122221211111121222112222112211111121212121211121222121221122221212122111111111111111111111111111111111", "positions_angstrom": [[1.479, 10.237, 12.891], [1.394, 6.51, 7.681], [8.62, 4.161, 5.424], [0.463, 6.518, 11.24], [8.257, 10.079, 8.964], [5.277, 7.773, 5.896], [3.845, 8.242, 6.464], [9.301, 0.424, 6.862], [5.061, 8.372, 10.384], [4.896, 7.31, 9.174], [1.675, 0.043, 9.05], [8.517, 4.153, 8.552], [9.757, 8.275, 7.595], [2.667, 0.768, 8.013], [8.442, 9.967, 10.639], [7.051, 2.259, 11.299], [5.703, 2.337, 12.214], [6.628, 7.547, 6.75], [4.296, 5.966, 9.88], [2.734, 0.235, 12.047], [4.048, 2.274, 10.168], [7.4, 7.642, 12.682], [4.367, 3.67, 6.467], [4.635, 8.332, 11.955], [10.01, 9.984, 11.116], [9.917, 5.425, 11.833], [8.398, 4.975, 11.481], [0.575, 7.802, 12.226], [2.022, 5.938, 6.299], [6.277, 7.185, 8.317], [7.938, 8.61, 11.44], [3.202, 4.806, 6.332], [3.911, 0.792, 7.002], [8.727, 9.536, 7.513], [6.55, 2.575, 9.77], [3.847, 7.892, 8.068], [0.186, 9.367, 12.489], [3.892, 2.138, 6.044], [4.679, 3.568, 8.056], [0.535, 7.675, 8.402], [0.061, 2.708, 6.593], [8.05, 3.423, 11.87], [7.195, 4.681, 6.094], [7.486, 8.92, 6.682], [1.434, 8.998, 8.646], [0.747, 5.16, 5.582], [8.015, 7.695, 14.181], [3.81, 9.864, 6.221], [10.487, 7.074, 9.798], [7.707, 0.779, 11.276], [5.891, 8.168, 12.92], [3.136, 1.744, 12.487], [7.202, 4.192, 7.632], [10.064, 4.243, 6.244], [7.414, 6.096, 12.124], [3.454, 5.71, 11.266], [5.148, 2.332, 8.985], [7.341, 6.294, 6.033], [0.371, 0.977, 8.848], [4.193, 2.704, 11.729], [2.323, 0.113, 10.499], [2.702, 7.331, 5.709], [9.688, 4.899, 7.695], [8.979, 2.593, 8.669], [5.714, 4.137, 5.616], [1.861, 5.729, 11.036], [3.887, 4.289, 11.905], [8.25, 4.99, 9.877], [9.943, 1.676, 7.717], [3.742, 6.987, 12.246], [5.21, 1.019, 7.998], [3.949, 9.72, 12.343], [9.977, 0.777, 25.576], [5.404, 1.042, 18.543], [8.211, 9.928, 19.912], [1.228, 3.171, 23.56], [2.98, 4.588, 24.041], [1.227, 1.925, 25.148], [8.233, 7.17, 25.151], [9.821, 5.137, 18.594], [6.48, 4.589, 24.041], [5.032, 2.971, 17.916], [6.631, 1.943, 21.699], [5.194, 9.104, 17.686], [8.032, 0.838, 14.756], [8.369, 8.499, 21.398], [8.292, 4.723, 19.9], [8.239, 8.419, 23.568], [0.892, 4.526, 19.935], [1.229, 5.698, 23.761], [9.98, 9.834, 24.054], [1.231, 8.42, 23.568], [4.919, 8.183, 21.373], [5.182, 9.283, 19.738], [9.983, 8.466, 25.53], [2.979, 8.468, 25.524], [8.229, 1.923, 25.146], [2.977, 3.22, 25.516], [9.739, 3.048, 18.09], [6.426, 0.517, 20.289], [9.978, 3.219, 25.521], [4.728, 0.45, 23.757], [10.005, 9.729, 21.998], [1.708, 7.355, 15.738], [1.227, 1.524, 18.507], [5.785, 6.331, 15.285], [6.501, 5.831, 19.411], [1.123, 3.299, 21.456], [4.731, 5.702, 23.753], [6.448, 9.581, 21.941], [6.476, 3.219, 25.512], [6.465, 4.714, 17.444], [2.977, 9.836, 24.05], [8.112, 3.338, 21.368], [2.984, 6.025, 25.569], [0.974, 9.582, 19.556], [8.231, 0.446, 23.762], [6.455, 4.443, 21.974], [3.92, 5.004, 17.969], [3.051, 9.188, 21.639], [2.978, 0.78, 25.572], [4.502, 1.073, 21.075], [1.226, 0.448, 23.763], [4.726, 3.176, 23.558], [6.478, 9.837, 24.049], [5.676, 3.903, 19.684], [6.48, 6.026, 25.568], [2.027, 6.788, 20.682], [8.234, 3.17, 23.56], [8.231, 5.699, 23.757], [1.009, 8.533, 21.331], [4.816, 3.121, 21.366], [4.727, 1.926, 25.142], [4.732, 7.172, 25.147], [9.979, 6.024, 25.573], [9.98, 4.586, 24.046], [9.156, 0.637, 17.257], [1.23, 7.171, 25.152], [6.864, 7.229, 20.9], [6.482, 8.468, 25.521], [9.942, 2.017, 20.863], [4.73, 8.424, 23.565], [6.476, 0.779, 25.57], [1.477, 2.88, 17.029], [9.37, 8.247, 16.46], [7.812, 1.958, 19.541], [9.915, 4.227, 22.044], [3.255, 5.046, 15.231], [9.907, 7.366, 20.987], [8.524, 9.627, 15.438], [3.005, 4.15, 21.844], [7.638, 4.29, 15.002], [8.577, 2.762, 16.022], [6.838, 9.524, 16.642], [10.474, 2.694, 15.532], [6.872, 2.39, 16.724], [2.978, 7.44, 18.002], [0.463, 6.956, 18.419], [1.067, 8.478, 17.432], [3.404, 2.592, 16.796], [3.504, 2.775, 19.512], [9.8, 9.568, 13.806], [4.576, 6.449, 20.311], [3.657, 6.697, 15.785], [4.208, 8.523, 15.93], [2.754, 5.699, 19.296], [1.936, 1.39, 21.182], [7.443, 6.056, 16.267], [9.229, 5.012, 16.636], [1.356, 4.714, 17.582], [8.177, 6.523, 18.233], [5.784, 7.233, 17.896], [2.952, 0.636, 19.703], [9.611, 1.104, 19.126], [3.274, 10.098, 18.094], [1.122, 9.969, 16.428]]}, "structure_after_r2SCAN": {"cell_angstrom": [10.5, 10.5, 31.0], "elements": "O O O Si O O Si O O Si Si Si O O Si Si O Si O Si O Si Si Si O O Si O Si O O O Si Si O O Si O O Si O O Si O O O O O O O O O O Si O Si Si O O Si O O O O O O O O Si O O O O O O O Hf Hf Hf Hf Hf Hf O Hf O Hf O O O O Hf O Hf O O O Hf O O Hf O O O O O O Hf Hf O O O O Hf Hf O O O O O O O O O O Hf O O O O O Hf Hf Hf Hf O Hf O Hf O O O O O Hf O O O O O U O O U O O O O O U O O O O U O U O U O O O O U U O O", "tags": "10010000100000111011110111110010001010000100001011110011000110000111010121122221211111121222112222112211111121212121211121222121221122221212122111111111111111111111111111111111", "positions_angstrom": [[1.399, 10.306, 12.894], [1.394, 6.51, 7.681], [8.62, 4.161, 5.424], [0.472, 6.52, 11.241], [8.257, 10.079, 8.964], [5.277, 7.773, 5.896], [3.845, 8.242, 6.464], [9.301, 0.424, 6.862], [4.998, 8.39, 10.376], [4.896, 7.31, 9.174], [1.675, 0.043, 9.05], [8.517, 4.153, 8.552], [9.757, 8.275, 7.595], [2.667, 0.768, 8.013], [8.462, 9.961, 10.604], [7.065, 2.237, 11.282], [5.722, 2.302, 12.205], [6.628, 7.547, 6.75], [4.298, 5.98, 9.902], [2.684, 0.255, 12.061], [4.055, 2.254, 10.171], [7.376, 7.62, 12.547], [4.367, 3.67, 6.467], [4.613, 8.36, 11.95], [10.044, 9.958, 11.006], [9.874, 5.486, 11.854], [8.38, 4.973, 11.46], [0.658, 7.832, 12.175], [2.022, 5.938, 6.299], [6.277, 7.185, 8.317], [7.974, 8.566, 11.338], [3.202, 4.806, 6.332], [3.911, 0.792, 7.002], [8.727, 9.536, 7.513], [6.554, 2.57, 9.762], [3.847, 7.892, 8.068], [0.178, 9.375, 12.404], [3.892, 2.138, 6.044], [4.679, 3.568, 8.056], [0.535, 7.675, 8.402], [0.061, 2.708, 6.593], [8.074, 3.407, 11.823], [7.195, 4.681, 6.094], [7.486, 8.92, 6.682], [1.434, 8.998, 8.646], [0.747, 5.16, 5.582], [7.961, 7.586, 14.064], [3.81, 9.864, 6.221], [10.504, 7.045, 9.789], [7.726, 0.758, 11.262], [5.932, 8.282, 12.825], [3.138, 1.748, 12.497], [7.202, 4.192, 7.632], [10.064, 4.243, 6.244], [7.32, 6.08, 12.007], [3.468, 5.689, 11.282], [5.148, 2.332, 8.985], [7.341, 6.294, 6.033], [0.371, 0.977, 8.848], [4.214, 2.681, 11.729], [2.308, 0.117, 10.507], [2.702, 7.331, 5.709], [9.688, 4.899, 7.695], [8.979, 2.593, 8.669], [5.714, 4.137, 5.616], [1.874, 5.72, 11.081], [3.933, 4.272, 11.886], [8.265, 5.003, 9.86], [9.943, 1.676, 7.717], [3.786, 6.961, 12.31], [5.21, 1.019, 7.998], [3.859, 9.696, 12.366], [9.875, 0.862, 25.002], [5.119, 1.261, 18.117], [8.093, 10.038, 19.353], [1.125, 3.255, 22.986], [2.878, 4.673, 23.468], [1.125, 2.01, 24.574], [8.131, 7.255, 24.578], [9.727, 5.262, 18.027], [6.377, 4.674, 23.467], [4.863, 3.118, 17.309], [6.508, 2.036, 21.121], [4.86, 8.907, 17.154], [7.841, 0.868, 14.336], [8.264, 8.586, 20.842], [8.208, 4.763, 19.355], [8.137, 8.504, 22.995], [0.815, 4.636, 19.365], [1.127, 5.783, 23.187], [9.878, 9.919, 23.48], [1.129, 8.504, 22.994], [4.79, 8.269, 20.818], [5.049, 9.364, 19.147], [9.881, 8.551, 24.957], [2.877, 8.553, 24.95], [8.126, 2.008, 24.572], [2.875, 3.305, 24.943], [9.602, 3.135, 17.549], [6.273, 0.606, 19.724], [9.876, 3.304, 24.948], [4.626, 0.534, 23.184], [9.903, 9.819, 21.409], [1.495, 7.483, 15.202], [1.074, 1.619, 17.934], [5.537, 6.154, 14.826], [6.424, 5.86, 18.978], [1.028, 3.391, 20.894], [4.628, 5.787, 23.179], [6.321, 9.681, 21.351], [6.374, 3.304, 24.938], [6.438, 4.693, 16.958], [2.875, 9.921, 23.477], [8.028, 3.411, 20.831], [2.882, 6.11, 24.996], [0.782, 9.652, 18.956], [8.129, 0.531, 23.188], [6.354, 4.553, 21.362], [3.787, 5.089, 17.275], [2.935, 9.263, 21.068], [2.876, 0.864, 24.999], [4.345, 1.189, 20.551], [1.124, 0.532, 23.189], [4.624, 3.261, 22.984], [6.376, 9.922, 23.476], [5.467, 4.001, 19.116], [6.378, 6.111, 24.995], [1.963, 6.903, 20.038], [8.132, 3.255, 22.986], [8.129, 5.784, 23.184], [0.899, 8.615, 20.756], [4.7, 3.225, 20.834], [4.625, 2.01, 24.568], [4.63, 7.257, 24.574], [9.877, 6.109, 25.0], [9.878, 4.67, 23.472], [8.904, 0.793, 16.746], [1.128, 7.256, 24.579], [6.744, 7.32, 20.382], [6.379, 8.553, 24.948], [9.805, 2.126, 20.337], [4.628, 8.509, 22.992], [6.374, 0.864, 24.997], [1.273, 2.948, 16.401], [9.222, 8.482, 16.288], [7.698, 2.027, 18.971], [9.829, 4.327, 21.464], [2.746, 5.072, 14.472], [9.794, 7.445, 20.432], [8.326, 9.748, 15.188], [2.891, 4.252, 21.29], [7.463, 4.285, 14.483], [8.323, 2.855, 15.547], [6.502, 9.503, 16.168], [10.215, 2.745, 14.986], [6.577, 2.385, 16.167], [2.97, 7.552, 17.39], [0.455, 7.006, 17.883], [0.993, 8.619, 16.926], [3.205, 2.64, 16.245], [3.26, 2.958, 18.969], [9.613, 9.518, 13.578], [4.455, 6.515, 19.763], [3.372, 6.637, 15.072], [4.073, 8.391, 15.23], [2.647, 5.754, 18.694], [1.754, 1.456, 20.553], [7.248, 6.13, 15.808], [9.081, 5.133, 16.068], [1.226, 4.772, 16.986], [8.077, 6.591, 17.753], [5.696, 7.148, 17.397], [2.879, 0.84, 19.079], [9.495, 1.181, 18.619], [3.087, 10.141, 17.498], [0.841, 10.133, 15.938]]}, "run_times": ["melt and quench of 2 cells with the learned potential PET-MAD, 64 runs (176 atoms): 2,322 to 5,152 s each on 4 vCPUs (AMD EPYC, Intel Xeon).", "r²SCAN relaxation, 127 runs (176 atoms): 468 to 9,899 s each on 16 vCPUs (AMD EPYC, Intel Xeon).", "HSE06 single point, 4 runs (176 atoms): 691 to 1,403 s each on 16 vCPUs (AMD EPYC, Intel Xeon)."]}